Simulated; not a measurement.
{"formula": "Ni2F5", "space_group": "C2/m", "property": "orbital make-up of the electronic states", "method": {"name": "r²SCAN+U (U = 2.4 eV on Ni), with Löwdin's projections of the states", "program": "our DFT code", "known_error": "In our tests on eleven compounds of Cr to Ni, VASP's U, which acts on other orbitals than our DFT code's, gave the d states 1 to 9 points more of the valence edge, in one made the lowest empty state another band's, and moved the d states' centre up by up to 0.4 eV and the anion's p down by up to 0.6 in the five where those were compared, while another choice of orbitals often changes a share by 10 to 60% of itself."}, "notes": ["Our DFT code projects the states on free atoms' orbitals, made orthogonal by Löwdin's method, and our own script averages over energy, so counts and shares are approximate.", "A shell's centre is the mean energy of the middle 80% of its filled states, over all its element's atoms, and its marks are the means around their 10% and 90% points. Its count includes its share of the bonds, so a formally empty shell has one too.", "What a shell has below the lowest energy that is counted, as in the 2s bands of N, O and F, is left out, so its count can be short.", "Energies are from the Fermi level, and states are counted down to −12 eV. A shell may have gaps between its marks, so its centre is a mean and needn't be a level. Weight in a distant band can pull a mark far out, and the centre too.", "The U lowers the filled states of the shell that it acts on and raises the empty ones, so these figures depend on its size.", "Densities of states are of both spins, and are converged to about 5%, except beside narrow peaks and in dips. Those at the Fermi level are averaged over about 0.1 eV, so beside a steep edge they take in its tail.", "The rest of the states lies in shells that aren't named, such as most elements' outer s, or in no orbital, as between the atoms. Most metals' empty p shells aren't projected on, so their neighbours' counts and shares take in part of that weight.", "The remaining notes are on the crystal's structure and ground state.", "r²SCAN+U can choose the wrong magnetic order, or give one to a crystal that really has none."], "caution": "The crystal's structure or ground state is in some doubt; see the notes after the results.", "structure": {"cell": {"a": 9.138, "b": 3.576, "c": 6.198, "beta": 128.13}, "sites": [["Ni", "2a", 0, 0, 0], ["Ni", "2d", 0, 0.5, 0.5], ["F", "2b", 0, 0.5, 0], ["F", "4i", 0.0449, 0, 0.3536], ["F", "4i", 0.2492, 0, 0.1755]], "relaxed_in": "r²SCAN+U (U = 2.4 eV on Ni)", "starting_structure": "a calculated one from the Open Quantum Materials Database"}, "values": {"filled_shells": {"Ni 3d": {"electrons_per_atom": 8.0, "centre_eV": -2.98, "lower_mark_eV": -5.6, "upper_mark_eV": -1.0}, "F 2p": {"electrons_per_atom": 5.7, "centre_eV": -3.22, "lower_mark_eV": -5.8, "upper_mark_eV": -1.3}}, "states_at_the_fermi_level_per_eV_per_atom": 0.15, "mean_states_per_eV_per_atom_in_ranges_from_the_fermi_level": {"−1.5 to 0 eV": 0.78, "−0.3 to 0 eV": 0.14, "0 to 0.3 eV": 0.13, "0 to 1.5 eV": 0.095}, "shares_at_the_fermi_level_percent": {"F 2p": 56, "Ni 3d": 41, "the rest": 2}, "states_at_the_fermi_level_per_eV_per_atom_of_its_element": {"Ni 3d": 0.22, "F 2p": 0.12}}, "ground_state": {"method": "r²SCAN+U", "program": "our DFT code", "energy_above_hull_meV_per_atom": 99, "magnetic_order": "ferromagnetic", "kind_of_order_is_decided_in_this_method": false}, "notes_on_the_results": {"notes": ["Within 1.5 eV of the Fermi level the density of states, per eV and atom and averaged over about 0.1 eV, is highest (1.79) at −1.45 eV. Within 1.5 eV of the Fermi level it is lowest (0.036) at the upper end of that range.", "The remaining notes are on the crystal's structure and ground state.", "The crystal's relaxation began in space group P-1 with 7 atoms in the primitive cell, and ended within 0.03 Å of the higher symmetry of space group C2/m.", "The magnetic order is undecided, since the lowest states are too close to rank with confidence.", "The electrons with a U may settle in several states, and this is the lowest that a search found in this cell.", "The crystal comes out as a metal with its U, which suits insulators: a U favours moments, and an order of charges or orbitals that would open a gap can be missed."]}, "run_times": {"this_property": ["Our DFT code, r²SCAN+U single point with density of states (7 atoms, 616 k-points, 4,200-point k-mesh for the density of states, spin-polarised): 86 s on 16 vCPUs (AMD EPYC)."]}}